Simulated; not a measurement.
{"title": "Bi dissolved in RuAl", "series": ["Bi in intermetallic compounds, on a host atom's site", "Guests in RuAl, on the Al site", "Guests in RuAl, on the Ru site"], "method": "Plane-wave PAW DFT in our DFT code, in a neutral periodic cell of the ideal crystal, of fixed size, at 0 K, with no zero-point energy or spin–orbit coupling. The learned potential PET-MAD-S 1.6 proposed starting structures, and gives none of the values. r²SCAN relaxed them with quicker settings: a 2×2×2 k-mesh, a smearing of 0.2 eV, coarser grids, larger cores for a host's late metals, and plane waves that fade out around 390 eV. r²SCAN's energies are single points at those structures, on a 5×5×5 mesh (interpolated from a coarser one) with that cutoff at 450 eV and a search for lower electronic and magnetic states, and are extrapolated from a smearing of 0.1 eV to none. PBEsol, RPBE and optB86b-vdW gave single points on the coarse mesh, with spin only where r²SCAN has moments and with those structures stretched to each one's own lattice, and take r²SCAN's correction for the mesh.", "definitions": "A solution energy is that of putting one guest atom in the crystal, and is positive where that costs energy. The guest comes from rhombohedral Bi. A removed host atom goes to a reservoir at either of two limits. Each is where the host meets that pure element (hexagonal close-packed Ru; face-centred cubic Al) or, if that comes first, where the other element's vacancies cost nothing. Each method has its own limits, which are named as in r²SCAN. These are outer bounds, which ignore antisites, the host's other compounds and any that the guest would form. A relaxation volume is by how much the defect would swell a free crystal, from the cell's pressure. The strain energy is roughly what that swelling would take off the solution energy, and hasn't been taken off. A route's highest saddle includes the making of any vacancy, and so is its activation energy in equilibrium, along its easiest direction. Routes and sites that aren't listed aren't compared, and may be lower.", "known_errors": "These solution energies haven't been checked against measurements. In compounds, activation energies were on average 51% off the measured ones, and 9 of 10 were too high. That misses our mark for the values. In tests, a final mesh 1.6 times as dense moved 9 solution energies by 0.03 eV on average (0.9% of their size, and 0.06 eV at most). Cells of twice the size moved 15 solution energies by 0.05 eV on average (1.4% of their size, and 0.19 eV at most). VASP in our DFT code's place moved 9 solution energies by 0.01 eV on average (0.3% of their size, and 0.03 eV at most).", "doubts": ["Some of these results are doubtful; see the notes after them."], "host": {"name": "RuAl", "structure": "CsCl type", "space_group": "Pm-3m (221)", "r²SCAN lattice constants, Å": [2.983, 2.983, 2.983], "r²SCAN bulk modulus, GPa": 220, "supercell": "108 sites, at least 12.66 Å from their images", "formation energy, eV per atom": {"r²SCAN": -0.71, "PBEsol": -0.63, "RPBE": -0.63, "optB86b-vdW": -0.63}, "r²SCAN mean Bader charges, e": {"Ru": -2.12, "Al": 2.12}, "r²SCAN chemical potentials, in eV from the pure elements'": {"Ru-rich": {"Ru": 0.0, "Al": -1.42}, "Al-rich": {"Ru": -1.42, "Al": 0.0}}}, "sites": {"on the Ru site": {"solution energy, eV": {"against pure Ru": {"r²SCAN": 2.66, "PBEsol": 2.58, "RPBE": 2.72, "optB86b-vdW": 2.64}, "Ru-rich": {"r²SCAN": 2.66, "PBEsol": 2.58, "RPBE": 2.72, "optB86b-vdW": 2.64}, "Al-rich": {"r²SCAN": 1.24, "PBEsol": 1.32, "RPBE": 1.45, "optB86b-vdW": 1.38}}, "agreement": "r²SCAN, PBEsol, RPBE and optB86b-vdW put its value against pure Ru from 2.58 to 2.72 eV, a spread of 5% of r²SCAN's value.", "in r²SCAN": {"guest's nearest atoms' distances, Å": {"Al": [2.82, 2.82, 2.82, 2.82, 2.82, 2.82, 2.82, 2.82], "Ru": [2.91, 2.91, 2.91, 2.91, 2.91, 2.91]}, "guest's Bader charge, e": -0.57, "guest's Bader volume, Å³": 22.0, "guest's moment, μB": 0.0, "relaxation volume, Å³": 12.5, "those distances in the perfect crystal, Å": {"Al": [2.58, 2.58, 2.58, 2.58, 2.58, 2.58, 2.58, 2.58], "Ru": [2.98, 2.98, 2.98, 2.98, 2.98, 2.98]}, "guest's distance from the site, Å": 0.0, "largest move of a host atom, Å": 0.24, "strain energy of the fixed cell, eV": 0.07, "atoms around the guest (x y z from it, Å)": "Al 1.63 1.63 1.63; Al -1.63 -1.63 1.63; Al -1.63 -1.63 -1.63; Al -1.63 1.63 1.63; Al 1.63 -1.63 1.63; Al -1.63 1.63 -1.63; Al 1.63 -1.63 -1.63; Al 1.63 1.63 -1.63; Ru 0.00 0.00 -2.91; Ru 0.00 0.00 2.91; Ru -2.91 0.00 0.00; Ru 2.91 0.00 0.00; Ru 0.00 2.91 0.00; Ru 0.00 -2.91 0.00"}}, "on the Al site": {"solution energy, eV": {"against pure Al": {"r²SCAN": 3.01, "PBEsol": 2.71, "RPBE": 2.94, "optB86b-vdW": 2.87}, "Ru-rich": {"r²SCAN": 1.58, "PBEsol": 1.46, "RPBE": 1.67, "optB86b-vdW": 1.61}, "Al-rich": {"r²SCAN": 3.01, "PBEsol": 2.71, "RPBE": 2.94, "optB86b-vdW": 2.87}}, "agreement": "r²SCAN, PBEsol, RPBE and optB86b-vdW put its value against pure Al from 2.71 to 3.01 eV, a spread of 10% of r²SCAN's value.", "in r²SCAN": {"guest's nearest atoms' distances, Å": {"Ru": [2.64, 2.64, 2.64, 2.64, 2.64, 2.64, 2.64, 2.64], "Al": [3.06, 3.06, 3.06, 3.06, 3.06, 3.06]}, "guest's Bader charge, e": 0.35, "guest's Bader volume, Å³": 16.3, "guest's moment, μB": 0.0, "relaxation volume, Å³": 10.1, "those distances in the perfect crystal, Å": {"Ru": [2.58, 2.58, 2.58, 2.58, 2.58, 2.58, 2.58, 2.58], "Al": [2.98, 2.98, 2.98, 2.98, 2.98, 2.98]}, "guest's distance from the site, Å": 0.0, "largest move of a host atom, Å": 0.07, "strain energy of the fixed cell, eV": 0.05, "atoms around the guest (x y z from it, Å)": "Ru -1.53 -1.53 1.53; Ru -1.53 1.53 -1.53; Ru 1.53 1.53 -1.53; Ru 1.53 -1.53 1.53; Ru -1.53 -1.53 -1.53; Ru -1.53 1.53 1.53; Ru 1.53 -1.53 -1.53; Ru 1.53 1.53 1.53; Al 0.00 0.00 3.06; Al 0.00 0.00 -3.06; Al 3.06 0.00 0.00; Al -3.06 0.00 0.00; Al 0.00 -3.06 0.00; Al 0.00 3.06 0.00"}}}, "compared": {"Ru-rich": {"lowest of these sites": {"r²SCAN": "Al site", "PBEsol": "Al site", "RPBE": "Al site", "optB86b-vdW": "Al site"}, "each route's highest saddle over the guest on its lowest site, eV": {"by Ru vacancies": {"r²SCAN": 5.0, "PBEsol": 5.14, "RPBE": 4.66, "optB86b-vdW": 4.82}, "by Al vacancies": {"r²SCAN": 5.38, "PBEsol": 5.43, "RPBE": 4.85, "optB86b-vdW": 5.11}}, "lowest of these routes": {"r²SCAN": "by Ru vacancies", "PBEsol": "by Ru vacancies", "RPBE": "by Ru vacancies", "optB86b-vdW": "by Ru vacancies"}}, "Al-rich": {"lowest of these sites": {"r²SCAN": "Ru site", "PBEsol": "Ru site", "RPBE": "Ru site", "optB86b-vdW": "Ru site"}, "each route's highest saddle over the guest on its lowest site, eV": {"by Ru vacancies": {"r²SCAN": 2.49, "PBEsol": 2.77, "RPBE": 2.34, "optB86b-vdW": 2.53}, "by Al vacancies": {"r²SCAN": 8.57, "PBEsol": 8.06, "RPBE": 7.61, "optB86b-vdW": 7.85}}, "lowest of these routes": {"r²SCAN": "by Ru vacancies", "PBEsol": "by Ru vacancies", "RPBE": "by Ru vacancies", "optB86b-vdW": "by Ru vacancies"}}}, "notes_on_the_results": {"doubts": ["In r²SCAN the guest and a vacancy on the Ru sites still attract by 0.22 eV when 5.17 Å apart. If that comes from the cell's size, that site's solution, binding and activation energies are off by up to as much.", "The route by Ru vacancies has doubts, which its own record lists.", "The route by Al vacancies has doubts, which its own record lists."]}, "run_times": ["r²SCAN relaxation of the perfect supercell, in our DFT code (108 atoms): 33 s on 16 vCPUs (AMD EPYC).", "r²SCAN single points at the full cutoff, on the fine mesh with a search for lower electronic states, and on the coarse mesh, in our DFT code (108 atoms): 963 s on 16 vCPUs (AMD EPYC).", "single points in PBEsol, RPBE, optB86b-vdW, in our DFT code (108 atoms): 70 s on 8 vCPUs (AMD EPYC).", "relaxations of a reference crystal or molecule in each functional, in our DFT code, 8 runs (1 to 6 atoms): 5 to 60 s each on 8 vCPUs (AMD EPYC).", "a search for single sites' forms with the learned potential PET-MAD-S 1.6, which only proposes structures, 2 runs (108 atoms): 52 to 175 s each on 4 vCPUs (AMD EPYC).", "r²SCAN relaxations of one site, in our DFT code, 2 runs (108 atoms): 36 to 42 s each on 8 vCPUs (AMD EPYC).", "r²SCAN single points at the full cutoff, on the fine mesh with a search for lower electronic states, and on the coarse mesh, in our DFT code, 2 runs (108 atoms): 44 to 51 s each on one H100.", "single points in PBEsol, RPBE, optB86b-vdW, in our DFT code, 2 runs (108 atoms): 14 to 15 s each on one H100."]}